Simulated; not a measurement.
{"formula": "Y2RuZn", "space_group": "P4/mmm", "property": "relaxed structure and formation energy", "method": {"name": "r²SCAN", "program": "dft", "known_error": "On alloys and other crystals with few anions or none in our tests, it missed measured formation enthalpies by 0.05 eV per atom and volumes by 1.5% on average. Its competing phases and elements may have used one too. Put on one zero, their energies agreed within 0.13 meV per atom in nine of ten, but about one magnetic run in fifty ended in another state."}, "notes": ["A learned potential took the relaxation's first steps, and DFT finished it. No distortion of lower symmetry was looked for, except any that an order of spins or orbitals brings, so the crystal may be unstable against one.", "The hull is built from a list of measured and predicted phases of these elements, in the same method. Most of those were relaxed by a learned potential and then loosely by DFT, which in a few left the potential's cell as it was.", "In our tests the cohesive energies of 22 transition metals missed by 0.4 eV per atom on average, and a compound carries its elements' errors in proportion.", "The states at the Fermi level are averaged over about 0.1 eV."], "caution": "Some of these results are doubtful; see the notes after them.", "values": {"formation_energy_eV_per_atom": -0.398, "energy_above_hull_meV_per_atom": 0, "cohesive_energy_eV_per_atom": 4.4, "band_gap_eV": 0.0, "states_at_fermi_level_per_eV_per_atom": 0.63, "unenhanced_sommerfeld_coefficient_mJ_per_K2_per_mol_of_atoms": 1.48, "density_g_per_cm3": 6.75, "volume_Å3_per_atom": 21.16, "magnetic_order": "none", "dimensions_of_bonding": 3, "is_polar": false, "nearest_neighbours_Å": {"Y–Ru": 2.95, "Y–Zn": 3.09}, "neighbours": {"Y": "4 Ru at 2.95 Å, 4 Zn at 3.09 Å and 5 Y (1 at 3.28 and 4 at 3.47 Å)", "Ru": "8 Y at 2.95 Å, 4 Ru at 3.47 Å and 2 Zn at 3.52 Å", "Zn": "8 Y at 3.09 Å, 4 Zn at 3.47 Å and 2 Ru at 3.52 Å"}, "lowest_mixture_of_other_formulas": [{"formula": "Y3RuZn2", "space_group": "Cmmm", "share_of_atoms": 0.5, "formation_energy_eV_per_atom": -0.401, "structure_is_by_analogy": true}, {"formula": "Y3Ru2Zn", "space_group": "P4/mmm", "share_of_atoms": 0.5, "formation_energy_eV_per_atom": -0.371, "structure_is_from": "OQMD"}], "energy_above_that_mixture_meV_per_atom": -12}, "structure": {"cell": {"a": 3.468, "c": 7.038}, "sites": [["Y", "2g", 0, 0, 0.233], ["Ru", "1c", 0.5, 0.5, 0], ["Zn", "1d", 0.5, 0.5, 0.5]], "relaxed_in": "r²SCAN", "before_relaxation": {"source": "a calculated one from the Open Quantum Materials Database", "space_group": "P4/mmm", "cell": {"a": 3.477, "c": 7.082}, "sites": [["Y", "2g", 0, 0, 0.2325], ["Ru", "1c", 0.5, 0.5, 0], ["Zn", "1d", 0.5, 0.5, 0.5]]}}, "notes_on_the_results": {"notes": ["The formation energy is relative to hcp Y (ferromagnetic in r²SCAN, unlike the real metal; the moments lower it by about 40 meV per atom), hcp Ru and hcp Zn.", "Learned potentials relaxed some other structures of this formula and put them higher, and DFT didn't calculate them, so one may still be lower. The nearest is in space group Fm-3m, and is estimated to lie about 25 meV per atom higher.", "The relaxed crystal is itself among the listed phases, one from OQMD.", "No lower state came from starting with parallel or opposed spins."]}, "run_times": {"relaxation_and_ground_state": ["The learned potential PET-MAD, first guess at the structure, which DFT may not use (4 atoms): 11 s on 4 vCPUs (Intel Xeon).", "r²SCAN single point, 11 runs: from 6 s (4 atoms, 392 k-points, light settings) to 21 s (8 atoms, 192 k-points, spin-polarised, light settings) on 4 vCPUs (AMD EPYC), summing to 2.0 min.", "r²SCAN relaxation (4 atoms, 432 k-points, 4 steps): 10 s on 4 vCPUs (AMD EPYC).", "r²SCAN relaxation (4 atoms, 2,560 k-points, 5 steps): 26 s on 16 vCPUs (Intel Xeon).", "r²SCAN single point with band energies (4 atoms, 512 k-points, bands at 228 k-points): 14 s on 4 vCPUs (AMD EPYC).", "Together these used 17 vCPU-minutes."]}}